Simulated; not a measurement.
{"step": "CH3CH2OH* → CH3CHOH* + H*", "covered_by": "Cl*, 10 in the cell, or 8.9 a nm²", "face": "Mo(110)", "about": "Part of a network of reactions for the thermal atomic layer deposition of Mo on itself. The slab was cut from the crystal at rev-vdW-DF2's lattice (a = 3.149 Å), and is 6.7 Å thick, with its lowest 50% of atoms held. In rev-vdW-DF2's tests of this slab with Cl, CO and an adatom, a finer k-mesh than the energies' moved an energy of adsorption by up to 0.03 eV (1.5%), a wider cell (where the site was the same) by 0.02 eV (0.8%), and more held layers by 0.02 eV (0.9%), where the percentages are of those energies' mean size. ", "method": "Plane-wave PAW DFT in our DFT code. rev-vdW-DF2 made the structures and vibrations, from starts that learned potentials proposed, and r²SCAN+rVV10, optB88-vdW and RPBE are single points on those structures. optB88-vdW is close kin to rev-vdW-DF2, so their agreement shows little. RPBE has no dispersion, so it binds large fragments too weakly, to the slab and to each other. A star marks what is adsorbed. Energies are electronic, with no zero-point energy unless they say so. PET-MAD ran with D3 dispersion. The slab is Mo64, with its lowest 32 atoms held, in a cell of 1.12 nm² by 25 Å, with a dipole correction. Its k-mesh is 2×2 shifted for structures and 3×3 for energies, which are extrapolated from a Gaussian smearing of 0.2 eV. Each energy had a search for lower electronic states. rev-vdW-DF2's also tested for a magnet, and the other methods have spin only where it found one. In a bond or a structure the slab's atoms are marked (s) and the layer's (l), and z is from the slab's highest atom under the layer alone. Atoms count as bonded within 1.22 times the sum of their covalent radii plus 0.1 Å, and hollows of different stacking aren't told apart. Wavenumbers are with the slab held still, so by the reduced mass the stretch of a bond to one of its atoms is too low, by up to about half where that atom is much the lighter. The layer is held still too, so the stretch of a heavy atom's bond to one of its light atoms can be several times too low. The layer's copies are spectators, and whatever the equation names is added to them. Every structure has that same count, which stay whole on the slab but are arranged anew, and its energy is taken against the layer alone, as its own search arranged it, which needn't be the lowest way. What is added can squeeze the spectators into the rest of a small cell, which can cost more than on a wide face at this coverage. Only a metal atom that is added, bare or in a complex, may bond to spectators, and not if one of its ligands is their like. Any other bond to one counts as another species, and so as another step. Whether such a layer would form, or last at a process's temperature, isn't tested here. Each reactant and product is at its lowest found, in a cell of its own with the whole layer.", "the_layer_alone_in_rev-vdW-DF2": {"copies_by_their_bonds": {"Cl to 3 Mo": 10}}, "search": "The learned potential PET-MAD began 18 scans and 40 guesses with the bonds half made, tried tops in 64 further arrangements of the spectators, and refined the lowest. DFT tried 3 of its lowest paths, and a lower one may exist. Moves between sites, of the spectators too, are taken to be faster than the step.", "known_errors": ["Against 15 barriers of small molecules on Ru, Rh, Ir and NiAl, derived from measurements (three are those of functionals that match molecular beams, one of them RPBE), the mean absolute error was 0.41 eV (46% of the mean size) in rev-vdW-DF2, 0.50 (55%) in r²SCAN+rVV10, 0.35 (39%) in optB88-vdW and 0.16 (18%) in RPBE. On average rev-vdW-DF2 put the 7 from the gas 0.56 eV (77%) too low, the 5 splittings on the surface 0.29 eV (31%) too low and the 3 recombinations 0.28 eV (22%) too high. In rev-vdW-DF2, 29 differences between them of over 0.2 eV (0.87 on average) were 58% off, and 86% had the right sign. So rev-vdW-DF2 missed our pass mark (0.2 eV and 25%, with differences under 50% off and 85% right in sign). RPBE met it. Trends between faces are barely tested. No measured case had a halogen, a precursor or a large ligand, or was on Mo or a silicide.", "That check is of clean faces. Among spectators only two values were checked, water's binding among O on Ru and CO's barrier to burning among O on Rh (with 0.44 of a layer, against the measured 0.5), and the mean absolute error was 0.18 eV (20% of the mean size) in rev-vdW-DF2, 0.33 (37%) in r²SCAN+rVV10, 0.18 (21%) in optB88-vdW and 0.27 (30%) in RPBE. These are too few for a pass.", "A lower arrangement may exist. A fragment that is no step's reactant has seldom had such a start.", "Of 161 random states and tops on covered faces, a search twice as long from another seed found one lower by over 0.1 eV for 29 (18%), by 1.12 eV at most, and only a higher one for 25. It found one for 1 of the 2 that had none.", "In 14 random cases with no spin in the narrower cells, VASP's r²SCAN+rVV10 gave the saddles' heights over their two ends within 0.008 eV of this program's on average (1.0% of their mean size), and 0.04 eV at worst."], "outcome": "On the lowest proposed path DFT couldn't converge this step's saddle, so the barrier is only an estimate, which may be too high or too low. The top is no stationary point: DFT relaxed it with its reacting coordinates held where PET-MAD's path was highest, and with springs on any other bond within the adsorbate that was about to part. ", "top_above_the_reactants_eV": {"clean": {"rev-vdW-DF2": 0.66, "r²SCAN+rVV10": 0.69, "optB88-vdW": 0.74, "RPBE": 0.78}}, "top_above_the_free_molecule_eV": {"clean": {"rev-vdW-DF2": -0.27, "r²SCAN+rVV10": -0.38, "optB88-vdW": -0.22, "RPBE": 0.65}}, "top_above_the_products_eV": {"clean": {"rev-vdW-DF2": 1.12, "r²SCAN+rVV10": 1.24, "optB88-vdW": 1.12, "RPBE": 1.01}}, "reaction_energy_eV": {"covered": {"rev-vdW-DF2": 1.25, "r²SCAN+rVV10": 1.17, "optB88-vdW": 1.41, "RPBE": 2.51, "range": "1.34 eV, 85% of their mean size (0.24 eV without RPBE)", "signs": "agree"}, "clean": {"rev-vdW-DF2": -0.47, "r²SCAN+rVV10": -0.54, "optB88-vdW": -0.39, "RPBE": -0.23}}, "in_rev-vdW-DF2": {"apart": {"CH3CH2OH*": "it lies clear of the slab", "CH3CHOH*": "C to 1 Mo; O to 1 Mo", "H*": "H to 3 Mo"}, "at_the_top": {"bonds_to_the_slab_Å": {"H6–Mo(s)": [1.89, 2.12]}, "own_bonds_Å": {"C1–H2": 1.1, "C1–H3": 1.1, "C1–H4": 1.11, "C1–C5": 1.47, "C5–H7": 1.09, "C5–O8": 1.31, "O8–H9": 1.0}, "bader_charge_e": 0.1, "bader_charges_e": {"C1": 0.03, "H2": 0.05, "H3": 0.06, "H4": 0.05, "C5": 0.65, "H6": -0.34, "H7": 0.11, "O8": -1.09, "H9": 0.59}, "work_function_eV": {"the_layer_alone": 4.63, "with_it": 4.13}, "wavenumbers_cm-1": "343i 95 117 132 137 164 171 328 383 489 694 842 904 979 1065 1236 1275 1340 1372 1397 1414 1469 2889 2999 3054 3105 3203", "to_the_nearest_spectators_Å": ["H9–Cl(l) 2.22", "H7–Cl(l) 2.37", "H7–Cl(l) 2.49"], "structure_Å": "C1 0.00 0.00 3.81; H2 -0.90 0.62 3.83; H3 0.82 0.53 3.31; H4 0.31 -0.17 4.86; C5 -0.25 -1.31 3.18; H6 -0.04 -1.12 1.18; H7 0.58 -1.94 2.88; O8 -1.41 -1.87 3.43; H9 -1.49 -2.77 3.00; Mo(s) -1.20 -0.57 -0.22; Mo(s) 1.41 -0.49 -0.24; Cl(l) -2.40 -4.51 1.97; Cl(l) 0.72 -3.97 1.67; Cl(l) 2.68 -1.30 1.70"}}, "notes": ["CH3CH2OH* is bound differently on the clean face (O to 2 Mo), so the two faces' values are of unlike states.", "Where a top lies below the reactants or the products, the barrier is only the rise to the higher of those.", "In RPBE the reactant lies above the free molecule at this structure, so barriers and rates from that state mean little there."], "doubts": ["Some of these results are doubtful; see the notes after them."], "notes_on_the_results": {"doubts": ["In rev-vdW-DF2 2 of 5 starts of CH3CHOH* didn't stay as they were. The lowest of those bonded to a spectator, or changed or pushed off one, 0.08 eV above the given state."]}, "run_times": ["a search for a fragment's layers with the learned potential PET-MAD (80 atoms): 1,005 s on 16 vCPUs (AMD EPYC).", "anneals by molecular dynamics, and relaxations with a learned potential, and not DFT (74 atoms): 76 s on one shared H100.", "relaxations with a learned potential, and not DFT (74 atoms): 2 s on one shared H100.", "rev-vdW-DF2 relaxation of a slab in our DFT code, 5 runs (74 atoms): 46 to 83 s each on 16 vCPUs (AMD EPYC).", "rev-vdW-DF2 single point on a slab in our DFT code, with a search for lower electronic states, 4 runs (74 to 83 atoms): 24 to 526 s each on 16 vCPUs (AMD EPYC).", "a search for a fragment's poses with the learned potential PET-MAD (73 atoms): 307 s on 16 vCPUs (AMD EPYC).", "a search for a step's saddles with the learned potential PET-MAD, 2 runs (73 to 83 atoms): 495 to 1,488 s each on 16 vCPUs (AMD EPYC).", "a search for a fragment's poses among spectators with the learned potential PET-MAD (83 atoms): 299 s on 16 vCPUs (Intel Xeon).", "rev-vdW-DF2 search for a saddle and its ends in our DFT code, with the learned potential PET-MAD choosing the steps (83 atoms): 2,363 s on 16 vCPUs (AMD EPYC).", "r²SCAN+rVV10 single point on a slab in our DFT code, with a search for lower electronic states, 2 runs (74 to 83 atoms): 152 to 203 s each on 16 vCPUs (AMD EPYC).", "optB88-vdW single point on a slab in our DFT code, with a search for lower electronic states, 2 runs (74 to 83 atoms): 42 to 75 s each on 16 vCPUs (AMD EPYC).", "RPBE single point on a slab in our DFT code, with a search for lower electronic states, 2 runs (74 to 83 atoms): 41 to 72 s each on 16 vCPUs (AMD EPYC).", "rev-vdW-DF2 force constants of an adsorbate by finite differences in our DFT code, 2 runs (83 atoms): 723 to 1,739 s each on 16 vCPUs (Intel Xeon)."]}